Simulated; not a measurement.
{"series": "Selective deposition: a molecule's loss from a layer of each inhibitor on a disordered RuO₂ layer on Ru(0001), with 3.8 OH per nm² (a model of ruthenium's native oxide), by H₂O [water]", "what_changes": "the inhibitor", "about": "These values are gathered from the members' own records, and the series may have further members that aren't given here. A pair of members is compared in the methods that have both. The methods disagree on it if two put it in opposite orders, each by more than any stated margin, and it's otherwise too close to tell if one is within that margin. Signs are counted likewise. A percentage is null where the mean size is within the margin. Agreement between methods doesn't show that they're right.", "quantities": [{"quantity": "the energy of the fastest reaction's top, from the reactants, in eV", "methods_and_checks": ["Each member is the first loss from one small, full layer, of a molecule from its better-held half (or of the nearest pairs, for a disulfide). A molecule's going back as it came is left out of the losses by heat. Which sorts were searched depends on what lies near those molecules, such as a proton of the face's, so a difference between members may be their packings' doing. A lower path, or another reaction altogether, may exist. Plane-wave PAW DFT on slabs in the DFT code. Learned potentials proposed the structures, r²SCAN+rVV10 converged them, and any other method is a single point on those. Energies have no zero-point terms. The fastest of the searched reactions is taken for each member, by transition-state theory at 250 °C and 10 Pa, so its sort can change along the series. No rate can exceed the gas's collisions with a site. A star marks what is bound to the surface, and an amorphous face is one small patch, whose sites may not be typical. A product can fall back until its by-product leaves, or until a further step uses it up, which is assumed to take a second. An H atom that splits off an arriving molecule on a metal is assumed not to return. This method's transition states missed our check against measurements: r²SCAN+rVV10 put 18 of 19, mostly of small molecules on silicon and metals, lower against the gas than experiments do, and was off by 0.38 eV on average (76% of their mean size, or 3.7 decades in a rate at 250 °C), and rev-vdW-DF2 by 0.30 eV (59%). A second check judged r²SCAN+rVV10's mean errors by pass marks that we fixed beforehand. Its measurements are mostly of small molecules, and its desorptions mostly of weakly bound ones, near 200 K. The 55 free-energy barriers to desorption from metals were 22% off, mostly too high, which passes, but is no better than guessing one value for all (rev-vdW-DF2 was 30% off, mostly too low, and misses). Without Au and Ag r²SCAN+rVV10's error is 32%, which would miss. The 31 on bare oxides and graphite were 18% off, which passes (rev-vdW-DF2 was 29% off, and misses). The 20 prefactors of desorption were 1.5 decades off, mostly too high, which only just passes, but is no better than guessing one value for all. The 16 free-energy barriers to a first reaction on metals were 26% off, mostly too low, which misses (rev-vdW-DF2 was 26% off, mostly too low, and misses). The 14 free-energy barriers to a layer's decomposition on metals were 51% off, mostly too high, which misses, and is no better than guessing one value for all (rev-vdW-DF2 was 50% off, and misses). The worst was four times too high, in a perfect layer that left its fragments no free site, and 3 more layers gave no value. The 10 chances that a precursor reacts at a collision were 4.2 decades off, too high in 8, which misses, and is no better than guessing one value for all (rev-vdW-DF2 was 4.0 decades off, too high in 8, and misses). About half of those references are our estimates from the dose that saturates a face, whereas the calculation is for its best site. The 12 chances that H₂ or CH₄ reacts at a collision with a metal were 1.6 decades off, too high in 12, which passes (rev-vdW-DF2 was 1.0 decades off, too high in 10, and passes). The 43 full layers' densities were 27% off, which misses. On metals the outcome was right for 42 of 43 molecules that react on heating, and 18 of 27 that leave whole, which misses. Another 5 of its slowest cases hadn't ended. No rate was checked for a precursor of Mo, Ru or Hf, on a native oxide, or for any precursor on a layer. These are calculated steps on ideal slabs, and no forecast of whether or where a film grows, even where the methods agree. A rule that we built on such steps called 22 of 50 published cases of selective deposition rightly (44%), where always saying “no selectivity” gets 25."], "members": [{"member": "BuPO₃H₂ [butylphosphonic acid]", "note": "C₄H₁₀O₃P* + H₂O → BuPO₃H₂ + OH*. An estimate of a top's vibrations is raised by 0.13 eV at 500 K, which is the median excess of the calculated ones in like losses. In r²SCAN+rVV10 its products lie 1.13 eV above that top, which can matter more to its rate. The face has rearranged under the bound molecule, in that 1 of its Ru–O bonds parted. The binding includes that, and no barrier to it was searched for. The layer is crowded, in that its weakest molecule gains 1.0 eV less than a lone one in r²SCAN+rVV10. Any one molecule's loss can relieve that, so a fast loss may only thin the layer. ", "r²SCAN+rVV10": -0.19, "rev-vdW-DF2": 0.1, "optB88-vdW": 0.03}, {"member": "BuSH [butanethiol]", "note": "C₄H₉S* + H₂O → BuSH + OH*. A stretch of its way has no located saddle, and a higher one may lie there. In r²SCAN+rVV10 its products lie 0.61 eV above that top, which can matter more to its rate. The layer is crowded, in that its weakest molecule gains 0.7 eV less than a lone one in r²SCAN+rVV10. Any one molecule's loss can relieve that, so a fast loss may only thin the layer. ", "r²SCAN+rVV10": 1.01, "rev-vdW-DF2": 1.18, "optB88-vdW": 1.08}, {"member": "EtOH [ethanol]", "note": "C₂H₅O* + H₂O → EtOH + OH*. A stretch of its way has no located saddle, and a higher one may lie there.", "r²SCAN+rVV10": 0.18, "rev-vdW-DF2": 0.24, "optB88-vdW": 0.15}, {"member": "SiMe₂(NMe₂)₂ [bis(dimethylamino)dimethylsilane]", "note": "C₄H₁₂NOSi* + H₂O → C₄H₁₃NOSi + OH*. A stretch of its way has no located saddle, and a higher one may lie there. In r²SCAN+rVV10 its products lie 0.65 eV above that top, which can matter more to its rate. The face has rearranged under the bound molecule, in that 1 of its Ru–O bonds parted. The binding includes that, and no barrier to it was searched for. The layer is crowded, in that its weakest molecule gains 0.4 eV less than a lone one in r²SCAN+rVV10. Any one molecule's loss can relieve that, so a fast loss may only thin the layer. ", "r²SCAN+rVV10": -0.08, "rev-vdW-DF2": 0.14, "optB88-vdW": 0.07}, {"member": "SiMe₃(NMe₂) [(dimethylamino)trimethylsilane]", "note": "C₃H₉OSi* + H₂O → C₃H₁₀OSi + OH*. A stretch of its way has no located saddle, and a higher one may lie there. In r²SCAN+rVV10 its products lie 0.41 eV above that top, which can matter more to its rate. The layer is crowded, in that its weakest molecule gains 0.6 eV less than a lone one in r²SCAN+rVV10. Any one molecule's loss can relieve that, so a fast loss may only thin the layer. ", "r²SCAN+rVV10": 0.25, "rev-vdW-DF2": 0.38, "optB88-vdW": 0.34}, {"member": "aniline", "note": "C₆H₆N* + H₂O → aniline + OH*. A stretch of its way has no located saddle, and a higher one may lie there. In r²SCAN+rVV10 its products lie 0.85 eV above that top, which can matter more to its rate. The energy of C₆H₆N* + H₂O → aniline + OH* with its by-product in the gas is that of the settled product, which is taken to form as that leaves. No barrier to its settling was searched for, so the rate is an upper limit. ", "r²SCAN+rVV10": -0.11, "rev-vdW-DF2": 0.2, "optB88-vdW": 0.19}]}, {"quantity": "the fastest reaction's barrier from the bound molecule, in eV", "methods_and_checks": ["Each member is the first loss from one small, full layer, of a molecule from its better-held half (or of the nearest pairs, for a disulfide). A molecule's going back as it came is left out of the losses by heat. Which sorts were searched depends on what lies near those molecules, such as a proton of the face's, so a difference between members may be their packings' doing. A lower path, or another reaction altogether, may exist. Plane-wave PAW DFT on slabs in the DFT code. Learned potentials proposed the structures, r²SCAN+rVV10 converged them, and any other method is a single point on those. Energies have no zero-point terms. The fastest of the searched reactions is taken for each member, by transition-state theory at 250 °C and 10 Pa, so its sort can change along the series. No rate can exceed the gas's collisions with a site. A star marks what is bound to the surface, and an amorphous face is one small patch, whose sites may not be typical. A product can fall back until its by-product leaves, or until a further step uses it up, which is assumed to take a second. An H atom that splits off an arriving molecule on a metal is assumed not to return. This method's transition states missed our check against measurements: r²SCAN+rVV10 put 18 of 19, mostly of small molecules on silicon and metals, lower against the gas than experiments do, and was off by 0.38 eV on average (76% of their mean size, or 3.7 decades in a rate at 250 °C), and rev-vdW-DF2 by 0.30 eV (59%). A second check judged r²SCAN+rVV10's mean errors by pass marks that we fixed beforehand. Its measurements are mostly of small molecules, and its desorptions mostly of weakly bound ones, near 200 K. The 55 free-energy barriers to desorption from metals were 22% off, mostly too high, which passes, but is no better than guessing one value for all (rev-vdW-DF2 was 30% off, mostly too low, and misses). Without Au and Ag r²SCAN+rVV10's error is 32%, which would miss. The 31 on bare oxides and graphite were 18% off, which passes (rev-vdW-DF2 was 29% off, and misses). The 20 prefactors of desorption were 1.5 decades off, mostly too high, which only just passes, but is no better than guessing one value for all. The 16 free-energy barriers to a first reaction on metals were 26% off, mostly too low, which misses (rev-vdW-DF2 was 26% off, mostly too low, and misses). The 14 free-energy barriers to a layer's decomposition on metals were 51% off, mostly too high, which misses, and is no better than guessing one value for all (rev-vdW-DF2 was 50% off, and misses). The worst was four times too high, in a perfect layer that left its fragments no free site, and 3 more layers gave no value. The 10 chances that a precursor reacts at a collision were 4.2 decades off, too high in 8, which misses, and is no better than guessing one value for all (rev-vdW-DF2 was 4.0 decades off, too high in 8, and misses). About half of those references are our estimates from the dose that saturates a face, whereas the calculation is for its best site. The 12 chances that H₂ or CH₄ reacts at a collision with a metal were 1.6 decades off, too high in 12, which passes (rev-vdW-DF2 was 1.0 decades off, too high in 10, and passes). The 43 full layers' densities were 27% off, which misses. On metals the outcome was right for 42 of 43 molecules that react on heating, and 18 of 27 that leave whole, which misses. Another 5 of its slowest cases hadn't ended. No rate was checked for a precursor of Mo, Ru or Hf, on a native oxide, or for any precursor on a layer. These are calculated steps on ideal slabs, and no forecast of whether or where a film grows, even where the methods agree. A rule that we built on such steps called 22 of 50 published cases of selective deposition rightly (44%), where always saying “no selectivity” gets 25."], "members": [{"member": "BuPO₃H₂ [butylphosphonic acid]", "note": "C₄H₁₀O₃P* + H₂O → BuPO₃H₂ + OH*. An estimate of a top's vibrations is raised by 0.13 eV at 500 K, which is the median excess of the calculated ones in like losses. In r²SCAN+rVV10 its products lie 1.13 eV above that top, which can matter more to its rate. The face has rearranged under the bound molecule, in that 1 of its Ru–O bonds parted. The binding includes that, and no barrier to it was searched for. The layer is crowded, in that its weakest molecule gains 1.0 eV less than a lone one in r²SCAN+rVV10. Any one molecule's loss can relieve that, so a fast loss may only thin the layer. ", "r²SCAN+rVV10": 1.09, "rev-vdW-DF2": 1.08, "optB88-vdW": 1.12}, {"member": "BuSH [butanethiol]", "note": "C₄H₉S* + H₂O → BuSH + OH*. A stretch of its way has no located saddle, and a higher one may lie there. In r²SCAN+rVV10 its products lie 0.61 eV above that top, which can matter more to its rate. The layer is crowded, in that its weakest molecule gains 0.7 eV less than a lone one in r²SCAN+rVV10. Any one molecule's loss can relieve that, so a fast loss may only thin the layer. ", "r²SCAN+rVV10": 1.97, "rev-vdW-DF2": 1.92, "optB88-vdW": 1.85}, {"member": "EtOH [ethanol]", "note": "C₂H₅O* + H₂O → EtOH + OH*. A stretch of its way has no located saddle, and a higher one may lie there.", "r²SCAN+rVV10": 0.94, "rev-vdW-DF2": 0.8, "optB88-vdW": 0.75}, {"member": "SiMe₂(NMe₂)₂ [bis(dimethylamino)dimethylsilane]", "note": "C₄H₁₂NOSi* + H₂O → C₄H₁₃NOSi + OH*. A stretch of its way has no located saddle, and a higher one may lie there. In r²SCAN+rVV10 its products lie 0.65 eV above that top, which can matter more to its rate. The face has rearranged under the bound molecule, in that 1 of its Ru–O bonds parted. The binding includes that, and no barrier to it was searched for. The layer is crowded, in that its weakest molecule gains 0.4 eV less than a lone one in r²SCAN+rVV10. Any one molecule's loss can relieve that, so a fast loss may only thin the layer. ", "r²SCAN+rVV10": 0.65, "rev-vdW-DF2": 0.58, "optB88-vdW": 0.54}, {"member": "SiMe₃(NMe₂) [(dimethylamino)trimethylsilane]", "note": "C₃H₉OSi* + H₂O → C₃H₁₀OSi + OH*. A stretch of its way has no located saddle, and a higher one may lie there. In r²SCAN+rVV10 its products lie 0.41 eV above that top, which can matter more to its rate. The layer is crowded, in that its weakest molecule gains 0.6 eV less than a lone one in r²SCAN+rVV10. Any one molecule's loss can relieve that, so a fast loss may only thin the layer. ", "r²SCAN+rVV10": 1.21, "rev-vdW-DF2": 1.14, "optB88-vdW": 1.12}, {"member": "aniline", "note": "C₆H₆N* + H₂O → aniline + OH*. A stretch of its way has no located saddle, and a higher one may lie there. In r²SCAN+rVV10 its products lie 0.85 eV above that top, which can matter more to its rate. The energy of C₆H₆N* + H₂O → aniline + OH* with its by-product in the gas is that of the settled product, which is taken to form as that leaves. No barrier to its settling was searched for, so the rate is an upper limit. ", "r²SCAN+rVV10": 1.15, "rev-vdW-DF2": 1.2, "optB88-vdW": 1.27}]}, {"quantity": "the fastest reaction's effective free-energy barrier G at 250 °C and 10 Pa, in eV, such that its rate for a site is (kT/h) exp(−G/kT)", "methods_and_checks": ["Each member is the first loss from one small, full layer, of a molecule from its better-held half (or of the nearest pairs, for a disulfide). A molecule's going back as it came is left out of the losses by heat. Which sorts were searched depends on what lies near those molecules, such as a proton of the face's, so a difference between members may be their packings' doing. A lower path, or another reaction altogether, may exist. Plane-wave PAW DFT on slabs in the DFT code. Learned potentials proposed the structures, r²SCAN+rVV10 converged them, and any other method is a single point on those. Energies have no zero-point terms. The fastest of the searched reactions is taken for each member, by transition-state theory at 250 °C and 10 Pa, so its sort can change along the series. No rate can exceed the gas's collisions with a site. A star marks what is bound to the surface, and an amorphous face is one small patch, whose sites may not be typical. A product can fall back until its by-product leaves, or until a further step uses it up, which is assumed to take a second. An H atom that splits off an arriving molecule on a metal is assumed not to return. This method's transition states missed our check against measurements: r²SCAN+rVV10 put 18 of 19, mostly of small molecules on silicon and metals, lower against the gas than experiments do, and was off by 0.38 eV on average (76% of their mean size, or 3.7 decades in a rate at 250 °C), and rev-vdW-DF2 by 0.30 eV (59%). A second check judged r²SCAN+rVV10's mean errors by pass marks that we fixed beforehand. Its measurements are mostly of small molecules, and its desorptions mostly of weakly bound ones, near 200 K. The 55 free-energy barriers to desorption from metals were 22% off, mostly too high, which passes, but is no better than guessing one value for all (rev-vdW-DF2 was 30% off, mostly too low, and misses). Without Au and Ag r²SCAN+rVV10's error is 32%, which would miss. The 31 on bare oxides and graphite were 18% off, which passes (rev-vdW-DF2 was 29% off, and misses). The 20 prefactors of desorption were 1.5 decades off, mostly too high, which only just passes, but is no better than guessing one value for all. The 16 free-energy barriers to a first reaction on metals were 26% off, mostly too low, which misses (rev-vdW-DF2 was 26% off, mostly too low, and misses). The 14 free-energy barriers to a layer's decomposition on metals were 51% off, mostly too high, which misses, and is no better than guessing one value for all (rev-vdW-DF2 was 50% off, and misses). The worst was four times too high, in a perfect layer that left its fragments no free site, and 3 more layers gave no value. The 10 chances that a precursor reacts at a collision were 4.2 decades off, too high in 8, which misses, and is no better than guessing one value for all (rev-vdW-DF2 was 4.0 decades off, too high in 8, and misses). About half of those references are our estimates from the dose that saturates a face, whereas the calculation is for its best site. The 12 chances that H₂ or CH₄ reacts at a collision with a metal were 1.6 decades off, too high in 12, which passes (rev-vdW-DF2 was 1.0 decades off, too high in 10, and passes). The 43 full layers' densities were 27% off, which misses. On metals the outcome was right for 42 of 43 molecules that react on heating, and 18 of 27 that leave whole, which misses. Another 5 of its slowest cases hadn't ended. No rate was checked for a precursor of Mo, Ru or Hf, on a native oxide, or for any precursor on a layer. These are calculated steps on ideal slabs, and no forecast of whether or where a film grows, even where the methods agree. A rule that we built on such steps called 22 of 50 published cases of selective deposition rightly (44%), where always saying “no selectivity” gets 25."], "members": [{"member": "BuPO₃H₂ [butylphosphonic acid]", "note": "C₄H₁₀O₃P* + H₂O → BuPO₃H₂ + OH*. An estimate of a top's vibrations is raised by 0.13 eV at 500 K, which is the median excess of the calculated ones in like losses. In r²SCAN+rVV10 its products lie 1.13 eV above that top, which can matter more to its rate. In r²SCAN+rVV10 that rate is 10^-0.4 s⁻¹. The face has rearranged under the bound molecule, in that 1 of its Ru–O bonds parted. The binding includes that, and no barrier to it was searched for. The layer is crowded, in that its weakest molecule gains 1.0 eV less than a lone one in r²SCAN+rVV10. Any one molecule's loss can relieve that, so a fast loss may only thin the layer. ", "r²SCAN+rVV10": 1.39, "rev-vdW-DF2": 1.42, "optB88-vdW": 1.67}, {"member": "BuSH [butanethiol]", "note": "C₄H₉S* + H₂O → BuSH + OH*. A stretch of its way has no located saddle, and a higher one may lie there. In r²SCAN+rVV10 its products lie 0.61 eV above that top, which can matter more to its rate. In r²SCAN+rVV10 that rate is 10^-8.5 s⁻¹. The layer is crowded, in that its weakest molecule gains 0.7 eV less than a lone one in r²SCAN+rVV10. Any one molecule's loss can relieve that, so a fast loss may only thin the layer. ", "r²SCAN+rVV10": 2.24, "rev-vdW-DF2": 2.37, "optB88-vdW": 2.3}, {"member": "EtOH [ethanol]", "note": "C₂H₅O* + H₂O → EtOH + OH*. A stretch of its way has no located saddle, and a higher one may lie there. In r²SCAN+rVV10 that rate is 10^-0.8 s⁻¹.", "r²SCAN+rVV10": 1.43, "rev-vdW-DF2": 1.49, "optB88-vdW": 1.4}, {"member": "SiMe₂(NMe₂)₂ [bis(dimethylamino)dimethylsilane]", "note": "C₄H₁₂NOSi* + H₂O → C₄H₁₃NOSi + OH*. A stretch of its way has no located saddle, and a higher one may lie there. In r²SCAN+rVV10 its products lie 0.65 eV above that top, which can matter more to its rate. In r²SCAN+rVV10 that rate is 10^1.0 s⁻¹. The face has rearranged under the bound molecule, in that 1 of its Ru–O bonds parted. The binding includes that, and no barrier to it was searched for. The layer is crowded, in that its weakest molecule gains 0.4 eV less than a lone one in r²SCAN+rVV10. Any one molecule's loss can relieve that, so a fast loss may only thin the layer. ", "r²SCAN+rVV10": 1.25, "rev-vdW-DF2": 1.46, "optB88-vdW": 1.41}, {"member": "SiMe₃(NMe₂) [(dimethylamino)trimethylsilane]", "note": "C₃H₉OSi* + H₂O → C₃H₁₀OSi + OH*. A stretch of its way has no located saddle, and a higher one may lie there. In r²SCAN+rVV10 its products lie 0.41 eV above that top, which can matter more to its rate. In r²SCAN+rVV10 that rate is 10^-2.2 s⁻¹. The layer is crowded, in that its weakest molecule gains 0.6 eV less than a lone one in r²SCAN+rVV10. Any one molecule's loss can relieve that, so a fast loss may only thin the layer. ", "r²SCAN+rVV10": 1.58, "rev-vdW-DF2": 1.71, "optB88-vdW": 1.67}, {"member": "aniline", "note": "C₆H₆N* + H₂O → aniline + OH*. A stretch of its way has no located saddle, and a higher one may lie there. In r²SCAN+rVV10 its products lie 0.85 eV above that top, which can matter more to its rate. In r²SCAN+rVV10 that rate is 10^-1.0 s⁻¹. The energy of C₆H₆N* + H₂O → aniline + OH* with its by-product in the gas is that of the settled product, which is taken to form as that leaves. No barrier to its settling was searched for, so the rate is an upper limit. ", "r²SCAN+rVV10": 1.46, "rev-vdW-DF2": 1.61, "optB88-vdW": 1.68}]}]}